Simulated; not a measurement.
{"material": "amorphous Ti₀.₇Si₀.₃O₁.₄₅N₀.₃₆ on Si", "family": "amorphous insulators on silicon, germanium and other cubic channels", "design": {"channel": "Si", "host": "Ti", "guest": "Si", "share": 0.3, "nitrogen": 0.2}, "what": "one periodic stack of amorphous Ti₀.₇Si₀.₃O₁.₄₅N₀.₃₆ and Si(001), with two interfaces", "formula": "Ti30N18O75Si101", "method": "A stack is periodic, with two abrupt interfaces on Si(001), and has no native oxide, interlayer, hydrogen or fixed charge. The insulator has just enough extra anions to take the electrons of the faces' cut bonds. The insulator was melted and quenched between the faces by the learned potential PET-MAD, with every mass set to 25 u, under restraints that keep the channel whole, its back bonds free of anions, the anions apart and the film unpolarised. Then r²SCAN relaxed it for up to about eight steps at one k-point, with the channel's inner planes held, and lined up the two sides by the potentials at their atoms. The insulator's edges are medians over 6 cells of the glass alone, which PET-MAD quenched and r²SCAN relaxed. They are from PBE0 with 1/ε∞ of exact exchange, in one snapshot of PET-MAD's zero-point and 300 K vibrations. The channel's edges are HSE06's at r²SCAN's lattice, with the valence edge raised as spin–orbit coupling raises r²SCAN's. The code is our DFT code, but for the channel's lattice and spin–orbit shift and the glass's ε∞, which are VASP's.", "check_against_measurements": {"summary": "This method failed its check, against internal photoemission from one group on 12 channels and photoemission from seven groups on silicon. Between channels, a change in the insulator's conduction edge over the channel's valence edge was 0.68 eV off (root mean square), where 0.5 was allowed and predicting no change gives 0.70. A change of insulator was 0.69 eV off for electrons, against 0.64, and 0.87 for holes, against 0.92. Without silica, both were about twice as far off as predicting no change. Against internal photoemission, the conduction edges of insulators other than silica lay 0.5 eV too low on silicon, on average, and 0.5 eV too high on germanium. Barriers for holes were 0.7 eV too high on average, and Al₂O₃'s and HfO₂'s on silicon 0.9 to 2.3 eV too high. Nine of the alloy channels weren't compared, SiGe among them. The channel's gap, which the barrier for electrons subtracts, is unchecked, as are the density, the permittivity and the bonds.", "properties": {}}, "caveats": ["The potential feels no long-range field, and it sets where the ions near the interface end up, and so the interface's dipole. Melting eight pairs again in r²SCAN moved their mean barriers by up to 0.7 eV, and the standard errors leave that out.", "A stack has a gap if r²SCAN gives it over 0.3 eV at its one k-point. The others are averaged in, and the mean is unsound if they are the majority.", "By our own rule, a cell is partly crystallised if its cations' strongest Bragg peak is over half a perfect crystal's. Glassy ones have 0.15 to 0.4 of it, and some lie between.", "The hybrid's gaps of these glasses can miss those of real films by about 2 eV either way. Silica's is 9.9 eV against a measured 8.9 (Afanas'ev and Stesmans, 2000)."], "against_photoemission": "This very pair wasn't compared. In the check's TiO₂ on Si, the barrier for holes is 1.13 eV above one group's measured value. Nitrogen moves the valence edge, and this design may miss by another amount.", "this_stack": {"electron_barrier_ev": 0.371, "hole_barrier_ev": 2.79, "r2scan_gap_at_one_k_point_ev": 0.405}, "mean_of_all_stacks": {"electron_barrier_ev": null, "hole_barrier_ev": null, "percent_with_a_gap": 40.0}, "partly_crystallised": false, "strongest_bragg_peak_of_the_cations": 0.267, "mean_atom_of_the_channel_faces": {"bonds_to_insulator_anions": 2.0, "bonds_to_insulator_cations": 0.0, "bonds_along_the_face": 0.0, "share_with_under_four_bonds": 0.062}, "largest_force_left_ev_angstrom": 0.025, "quench_ps": 14.1, "structure_from_learned_potential": {"lattice_angstrom": [[10.88, 0.0, 0.0], [0.0, 10.88, 0.0], [0.0, 0.0, 30.434]], "sites_fractional": [["Si", 0.0345, 0.039, 0.4519], ["Si", 0.2353, 0.2364, 0.4335], ["Si", 0.0249, 0.5194, 0.4497], ["Si", 0.2332, 0.7088, 0.4534], ["Si", 0.5037, 0.027, 0.445], ["Si", 0.7241, 0.2184, 0.4457], ["Si", 0.4506, 0.4409, 0.4473], ["Si", 0.7759, 0.7565, 0.4391], ["Si", 0.1151, 0.3797, 0.3985], ["Si", 0.3718, 0.1165, 0.3936], ["Si", 0.1308, 0.8726, 0.4106], ["Si", 0.3662, 0.607, 0.4045], ["Si", 0.6196, 0.368, 0.4043], ["Si", 0.8796, 0.1211, 0.4043], ["Si", 0.6169, 0.8717, 0.4065], ["Si", 0.8832, 0.6146, 0.3999], ["Si", 0.9926, 0.2486, 0.3569], ["Si", 0.2431, 0.9864, 0.3567], ["Si", 0.0041, 0.7563, 0.3596], ["Si", 0.2466, 0.4968, 0.3554], ["Si", 0.4998, 0.25, 0.3554], ["Si", 0.7494, 0.9955, 0.3597], ["Si", 0.4951, 0.7422, 0.3608], ["Si", 0.7454, 0.4945, 0.3585], ["Si", 0.125, 0.125, 0.3128], ["Si", 0.375, 0.375, 0.3128], ["Si", 0.125, 0.625, 0.3128], ["Si", 0.375, 0.875, 0.3128], ["Si", 0.625, 0.125, 0.3128], ["Si", 0.875, 0.375, 0.3128], ["Si", 0.625, 0.625, 0.3128], ["Si", 0.875, 0.875, 0.3128], ["Si", 0.0, 0.0, 0.2681], ["Si", 0.25, 0.25, 0.2681], ["Si", 0.0, 0.5, 0.2681], ["Si", 0.25, 0.75, 0.2681], ["Si", 0.5, 0.0, 0.2681], ["Si", 0.75, 0.25, 0.2681], ["Si", 0.5, 0.5, 0.2681], ["Si", 0.75, 0.75, 0.2681], ["Si", 0.125, 0.375, 0.2234], ["Si", 0.375, 0.125, 0.2234], ["Si", 0.125, 0.875, 0.2234], ["Si", 0.375, 0.625, 0.2234], ["Si", 0.625, 0.375, 0.2234], ["Si", 0.875, 0.125, 0.2234], ["Si", 0.625, 0.875, 0.2234], ["Si", 0.875, 0.625, 0.2234], ["Si", 0.0, 0.25, 0.1787], ["Si", 0.25, 0.0, 0.1787], ["Si", 0.0, 0.75, 0.1787], ["Si", 0.25, 0.5, 0.1787], ["Si", 0.5, 0.25, 0.1787], ["Si", 0.75, 0.0, 0.1787], ["Si", 0.5, 0.75, 0.1787], ["Si", 0.75, 0.5, 0.1787], ["Si", 0.125, 0.125, 0.1341], ["Si", 0.375, 0.375, 0.1341], ["Si", 0.125, 0.625, 0.1341], ["Si", 0.375, 0.875, 0.1341], ["Si", 0.625, 0.125, 0.1341], ["Si", 0.875, 0.375, 0.1341], ["Si", 0.625, 0.625, 0.1341], ["Si", 0.875, 0.875, 0.1341], ["Si", 0.9994, 0.0044, 0.0914], ["Si", 0.2413, 0.259, 0.089], ["Si", 0.9995, 0.5051, 0.0867], ["Si", 0.2509, 0.7464, 0.0895], ["Si", 0.5018, 0.004, 0.0887], ["Si", 0.7442, 0.253, 0.0886], ["Si", 0.4962, 0.5063, 0.0881], ["Si", 0.7511, 0.7469, 0.0874], ["Si", 0.1286, 0.39, 0.0397], ["Si", 0.3741, 0.1401, 0.0471], ["Si", 0.1254, 0.8795, 0.049], ["Si", 0.3649, 0.6211, 0.0414], ["Si", 0.6203, 0.382, 0.0425], ["Si", 0.8794, 0.1309, 0.0468], ["Si", 0.6252, 0.8733, 0.0437], ["Si", 0.8792, 0.6304, 0.0383], ["Si", 0.9832, 0.271, 0.9996], ["Si", 0.2766, 0.983, 0.0091], ["Si", 0.9883, 0.7916, 0.9983], ["Si", 0.2461, 0.5, 0.9792], ["Si", 0.4572, 0.2951, 0.0002], ["Si", 0.774, 0.9866, 0.0046], ["Si", 0.4746, 0.7698, 0.9997], ["Si", 0.7726, 0.4739, 0.9971], ["Ti", 0.691, 0.0429, 0.9053], ["Ti", 0.579, 0.5238, 0.5433], ["O", 0.2214, 0.0326, 0.9631], ["O", 0.8057, 0.9759, 0.6442], ["O", 0.9892, 0.773, 0.7252], ["O", 0.0268, 0.2095, 0.9528], ["Ti", 0.3221, 0.3471, 0.6334], ["Ti", 0.159, 0.3808, 0.8859], ["O", 0.5447, 0.5256, 0.8117], ["Si", 0.1746, 0.7282, 0.9202], ["Si", 0.5637, 0.7578, 0.9005], ["N", 0.5885, 0.165, 0.8782], ["Ti", 0.1387, 0.4544, 0.793], ["Si", 0.1053, 0.6443, 0.5386], ["N", 0.1203, 0.6158, 0.48], ["O", 0.4099, 0.2156, 0.6531], ["N", 0.2235, 0.0755, 0.5566], ["O", 0.764, 0.2699, 0.4958], ["O", 0.112, 0.9806, 0.7276], ["Ti", 0.9536, 0.9429, 0.7595], ["O", 0.4732, 0.6371, 0.7412], ["O", 0.2411, 0.7192, 0.7071], ["Ti", 0.9758, 0.003, 0.848], ["Ti", 0.6254, 0.1659, 0.5306], ["Si", 0.5475, 0.1606, 0.6596], ["O", 0.3283, 0.8683, 0.5652], ["O", 0.8415, 0.0343, 0.882], ["O", 0.8603, 0.7889, 0.4802], ["Ti", 0.3425, 0.8626, 0.8463], ["N", 0.6187, 0.1163, 0.4664], ["Ti", 0.2612, 0.148, 0.8386], ["Ti", 0.7169, 0.4503, 0.8004], ["N", 0.2679, 0.2456, 0.8975], ["Ti", 0.1453, 0.9216, 0.58], ["O", 0.9372, 0.4443, 0.4834], ["O", 0.4448, 0.6851, 0.6486], ["O", 0.064, 0.7744, 0.9524], ["O", 0.0965, 0.6846, 0.8763], ["O", 0.2408, 0.3295, 0.5237], ["Si", 0.0882, 0.7346, 0.8251], ["O", 0.662, 0.6538, 0.8887], ["Ti", 0.9953, 0.289, 0.6948], ["N", 0.3877, 0.0336, 0.8407], ["O", 0.0416, 0.3275, 0.8391], ["N", 0.2508, 0.4626, 0.8441], ["N", 0.4657, 0.453, 0.5033], ["Ti", 0.3967, 0.43, 0.8094], ["Si", 0.5097, 0.1349, 0.8314], ["O", 0.2833, 0.4478, 0.7631], ["O", 0.3501, 0.3281, 0.4482], ["Ti", 0.1242, 0.8275, 0.6953], ["O", 0.6163, 0.8953, 0.897], ["Si", 0.6677, 0.5076, 0.8992], ["O", 0.2218, 0.7969, 0.813], ["O", 0.8088, 0.2897, 0.8007], ["O", 0.378, 0.8828, 0.9935], ["Si", 0.3576, 0.7333, 0.5437], ["O", 0.0075, 0.0184, 0.5822], ["O", 0.1722, 0.3203, 0.6085], ["O", 0.8126, 0.5514, 0.7709], ["O", 0.7121, 0.06, 0.9636], ["O", 0.8436, 0.4242, 0.5944], ["O", 0.6831, 0.7425, 0.7864], ["O", 0.6212, 0.5519, 0.6114], ["O", 0.8046, 0.8784, 0.5551], ["Ti", 0.37, 0.6187, 0.6957], ["O", 0.7282, 0.5329, 0.5184], ["O", 0.2045, 0.1598, 0.7817], ["O", 0.3273, 0.4684, 0.6726], ["O", 0.5141, 0.7306, 0.9495], ["Ti", 0.8845, 0.0957, 0.6107], ["O", 0.721, 0.5044, 0.9487], ["N", 0.4987, 0.6814, 0.5587], ["O", 0.629, 0.3539, 0.7559], ["Si", 0.2058, 0.1034, 0.7326], ["O", 0.2564, 0.633, 0.9501], ["Ti", 0.531, 0.7039, 0.7925], ["O", 0.8415, 0.227, 0.7167], ["O", 0.7511, 0.4533, 0.8603], ["O", 0.1473, 0.2029, 0.6991], ["Ti", 0.4902, 0.9869, 0.7453], ["O", 0.8772, 0.8882, 0.986], ["Ti", 0.703, 0.2127, 0.7496], ["Ti", 0.1327, 0.2049, 0.5326], ["Si", 0.5515, 0.6903, 0.612], ["Si", 0.9203, 0.8657, 0.523], ["O", 0.0381, 0.5354, 0.5665], ["Ti", 0.0206, 0.3948, 0.6049], ["Ti", 0.8203, 0.7174, 0.7467], ["O", 0.5821, 0.129, 0.7112], ["O", 0.7504, 0.7077, 0.6951], ["Ti", 0.7121, 0.8737, 0.6831], ["N", 0.4228, 0.2681, 0.8276], ["O", 0.4034, 0.4051, 0.5841], ["O", 0.245, 0.644, 0.5588], ["O", 0.0223, 0.341, 0.76], ["N", 0.1293, 0.0559, 0.87], ["N", 0.4526, 0.2001, 0.5358], ["N", 0.9807, 0.849, 0.8142], ["Ti", 0.1527, 0.1307, 0.9246], ["O", 0.1351, 0.8668, 0.638], ["O", 0.6434, 0.8033, 0.6222], ["Ti", 0.6906, 0.395, 0.6142], ["O", 0.1494, 0.443, 0.9407], ["O", 0.9508, 0.2311, 0.6384], ["O", 0.9643, 0.9918, 0.4965], ["O", 0.336, 0.7466, 0.4904], ["O", 0.6394, 0.349, 0.561], ["O", 0.013, 0.4329, 0.6664], ["Ti", 0.4677, 0.2809, 0.9008], ["Ti", 0.6788, 0.9612, 0.5879], ["N", 0.8018, 0.9102, 0.7363], ["N", 0.0514, 0.7945, 0.5429], ["O", 0.4977, 0.2222, 0.9558], ["O", 0.5658, 0.9952, 0.5443], ["O", 0.5918, 0.092, 0.7892], ["O", 0.9836, 0.2879, 0.5513], ["O", 0.3979, 0.9888, 0.4809], ["O", 0.555, 0.8879, 0.7062], ["N", 0.7508, 0.1202, 0.5743], ["O", 0.4503, 0.861, 0.7859], ["O", 0.875, 0.3683, 0.987], ["O", 0.4677, 0.7436, 0.858], ["O", 0.0735, 0.6082, 0.7957], ["O", 0.2692, 0.8305, 0.9003], ["Si", 0.9566, 0.257, 0.7996], ["O", 0.3413, 0.0438, 0.7247], ["Ti", 0.3871, 0.0339, 0.5386], ["N", 0.1337, 0.1568, 0.4685], ["Ti", 0.8411, 0.3963, 0.528], ["O", 0.6429, 0.2755, 0.6508], ["O", 0.5668, 0.0401, 0.6307], ["Si", 0.3871, 0.3427, 0.5348], ["N", 0.9572, 0.0983, 0.7963], ["O", 0.5347, 0.4344, 0.8996], ["O", 0.3661, 0.4034, 0.9785]]}, "structure_after_r2scan": {"lattice_angstrom": [[10.88, 0.0, 0.0], [0.0, 10.88, 0.0], [0.0, 0.0, 30.434]], "sites_fractional": [["Si", 0.0392, 0.0415, 0.4522], ["Si", 0.2399, 0.2394, 0.4333], ["Si", 0.0286, 0.5221, 0.45], ["Si", 0.2368, 0.7119, 0.4535], ["Si", 0.5067, 0.0311, 0.4458], ["Si", 0.7281, 0.2211, 0.4459], ["Si", 0.4534, 0.4409, 0.4475], ["Si", 0.7813, 0.7615, 0.4393], ["Si", 0.1184, 0.382, 0.399], ["Si", 0.3751, 0.118, 0.3937], ["Si", 0.1347, 0.8749, 0.4114], ["Si", 0.3678, 0.6075, 0.4049], ["Si", 0.6231, 0.37, 0.4046], ["Si", 0.8829, 0.1228, 0.405], ["Si", 0.6182, 0.8745, 0.4074], ["Si", 0.8855, 0.6167, 0.4004], ["Si", 0.9948, 0.2508, 0.3571], ["Si", 0.2453, 0.9886, 0.3567], ["Si", 0.0067, 0.7586, 0.3597], ["Si", 0.2481, 0.4982, 0.3552], ["Si", 0.5018, 0.2519, 0.3554], ["Si", 0.7519, 0.9976, 0.3599], ["Si", 0.4967, 0.7431, 0.3609], ["Si", 0.7474, 0.4965, 0.3583], ["Si", 0.125, 0.125, 0.3128], ["Si", 0.375, 0.375, 0.3128], ["Si", 0.125, 0.625, 0.3128], ["Si", 0.375, 0.875, 0.3128], ["Si", 0.625, 0.125, 0.3128], ["Si", 0.875, 0.375, 0.3128], ["Si", 0.625, 0.625, 0.3128], ["Si", 0.875, 0.875, 0.3128], ["Si", 0.0, 0.0, 0.2681], ["Si", 0.25, 0.25, 0.2681], ["Si", 0.0, 0.5, 0.2681], ["Si", 0.25, 0.75, 0.2681], ["Si", 0.5, 0.0, 0.2681], ["Si", 0.75, 0.25, 0.2681], ["Si", 0.5, 0.5, 0.2681], ["Si", 0.75, 0.75, 0.2681], ["Si", 0.125, 0.375, 0.2234], ["Si", 0.375, 0.125, 0.2234], ["Si", 0.125, 0.875, 0.2234], ["Si", 0.375, 0.625, 0.2234], ["Si", 0.625, 0.375, 0.2234], ["Si", 0.875, 0.125, 0.2234], ["Si", 0.625, 0.875, 0.2234], ["Si", 0.875, 0.625, 0.2234], ["Si", 0.0, 0.25, 0.1787], ["Si", 0.25, 0.0, 0.1787], ["Si", 0.0, 0.75, 0.1787], ["Si", 0.25, 0.5, 0.1787], ["Si", 0.5, 0.25, 0.1787], ["Si", 0.75, 0.0, 0.1787], ["Si", 0.5, 0.75, 0.1787], ["Si", 0.75, 0.5, 0.1787], ["Si", 0.125, 0.125, 0.1341], ["Si", 0.375, 0.375, 0.1341], ["Si", 0.125, 0.625, 0.1341], ["Si", 0.375, 0.875, 0.1341], ["Si", 0.625, 0.125, 0.1341], ["Si", 0.875, 0.375, 0.1341], ["Si", 0.625, 0.625, 0.1341], ["Si", 0.875, 0.875, 0.1341], ["Si", 0.0002, 0.0032, 0.0916], ["Si", 0.242, 0.2581, 0.0894], ["Si", 0.9993, 0.5033, 0.0869], ["Si", 0.2527, 0.7443, 0.0898], ["Si", 0.5024, 0.0029, 0.0891], ["Si", 0.7462, 0.2512, 0.0889], ["Si", 0.4968, 0.5052, 0.0883], ["Si", 0.7517, 0.7463, 0.0878], ["Si", 0.1277, 0.3866, 0.0401], ["Si", 0.3738, 0.1373, 0.0478], ["Si", 0.125, 0.8755, 0.05], ["Si", 0.367, 0.62, 0.0408], ["Si", 0.6206, 0.3789, 0.0436], ["Si", 0.8802, 0.1287, 0.0466], ["Si", 0.6256, 0.8722, 0.0443], ["Si", 0.8776, 0.6279, 0.0384], ["Si", 0.9831, 0.2697, 0.0003], ["Si", 0.2758, 0.9793, 0.0108], ["Si", 0.9876, 0.7888, 0.9996], ["Si", 0.2509, 0.4998, 0.9841], ["Si", 0.4592, 0.2907, 0.0017], ["Si", 0.7745, 0.9836, 0.006], ["Si", 0.4757, 0.7701, 0.0008], ["Si", 0.7709, 0.4702, 0.9982], ["Ti", 0.6913, 0.0395, 0.9067], ["Ti", 0.5872, 0.5289, 0.5417], ["O", 0.2147, 0.0268, 0.9652], ["O", 0.8108, 0.9792, 0.6448], ["O", 0.9914, 0.7715, 0.7257], ["O", 0.0276, 0.2129, 0.952], ["Ti", 0.3339, 0.3552, 0.6354], ["Ti", 0.155, 0.3755, 0.8902], ["O", 0.544, 0.524, 0.8119], ["Si", 0.1742, 0.724, 0.9219], ["Si", 0.5642, 0.754, 0.9014], ["N", 0.586, 0.1584, 0.8799], ["Ti", 0.1392, 0.4478, 0.7959], ["Si", 0.1114, 0.6473, 0.5388], ["N", 0.1248, 0.6187, 0.4804], ["O", 0.4159, 0.2191, 0.6544], ["N", 0.2261, 0.0774, 0.5566], ["O", 0.7707, 0.2723, 0.4959], ["O", 0.1168, 0.9766, 0.7288], ["Ti", 0.9581, 0.9402, 0.7603], ["O", 0.4828, 0.6393, 0.7403], ["O", 0.2473, 0.7204, 0.7092], ["Ti", 0.9747, 0.9979, 0.849], ["Ti", 0.6311, 0.1696, 0.531], ["Si", 0.5538, 0.1632, 0.66], ["O", 0.3336, 0.8725, 0.5659], ["O", 0.8446, 0.0338, 0.8838], ["O", 0.8672, 0.7947, 0.48], ["Ti", 0.3416, 0.8588, 0.8478], ["N", 0.6196, 0.1236, 0.467], ["Ti", 0.2596, 0.1439, 0.84], ["Ti", 0.7146, 0.4476, 0.8012], ["N", 0.2652, 0.2391, 0.8995], ["Ti", 0.1498, 0.9223, 0.5808], ["O", 0.9456, 0.444, 0.4846], ["O", 0.4511, 0.6935, 0.6467], ["O", 0.063, 0.7713, 0.9535], ["O", 0.0961, 0.6817, 0.8776], ["O", 0.2469, 0.3312, 0.5269], ["Si", 0.0899, 0.7293, 0.8263], ["O", 0.6599, 0.6475, 0.8897], ["Ti", 0.998, 0.2906, 0.6959], ["N", 0.3864, 0.0289, 0.842], ["O", 0.0406, 0.3214, 0.8412], ["N", 0.2499, 0.4562, 0.8478], ["N", 0.4718, 0.4547, 0.5038], ["Ti", 0.3953, 0.4264, 0.8135], ["Si", 0.5084, 0.1298, 0.8328], ["O", 0.2854, 0.4396, 0.7673], ["O", 0.3539, 0.3277, 0.4507], ["Ti", 0.1283, 0.8242, 0.6959], ["O", 0.6203, 0.8904, 0.8974], ["Si", 0.6627, 0.5014, 0.9003], ["O", 0.2237, 0.7896, 0.8139], ["O", 0.8092, 0.286, 0.8017], ["O", 0.3783, 0.8822, 0.9936], ["Si", 0.363, 0.7383, 0.5433], ["O", 0.0136, 0.0183, 0.5853], ["O", 0.1812, 0.3344, 0.6135], ["O", 0.8107, 0.5494, 0.7717], ["O", 0.7108, 0.056, 0.9647], ["O", 0.8485, 0.426, 0.5949], ["O", 0.686, 0.7449, 0.7875], ["O", 0.6284, 0.5579, 0.61], ["O", 0.8117, 0.8828, 0.5553], ["Ti", 0.381, 0.6279, 0.6947], ["O", 0.7367, 0.5368, 0.5179], ["O", 0.2045, 0.1568, 0.783], ["O", 0.3432, 0.4732, 0.6763], ["O", 0.5136, 0.7292, 0.9504], ["Ti", 0.8896, 0.0991, 0.6119], ["O", 0.7149, 0.4964, 0.9497], ["N", 0.5062, 0.6891, 0.5574], ["O", 0.6301, 0.3511, 0.7571], ["Si", 0.2083, 0.1017, 0.7336], ["O", 0.2555, 0.6297, 0.9515], ["Ti", 0.5342, 0.7039, 0.793], ["O", 0.8434, 0.2278, 0.7172], ["O", 0.7461, 0.4459, 0.8613], ["O", 0.1471, 0.2006, 0.7006], ["Ti", 0.493, 0.9853, 0.7461], ["O", 0.878, 0.8866, 0.9865], ["Ti", 0.7062, 0.211, 0.7503], ["Ti", 0.1371, 0.2067, 0.5311], ["Si", 0.5587, 0.696, 0.6103], ["Si", 0.9273, 0.8697, 0.523], ["O", 0.0443, 0.5393, 0.5676], ["Ti", 0.0277, 0.3998, 0.6065], ["Ti", 0.8215, 0.7148, 0.7473], ["O", 0.5881, 0.1289, 0.7114], ["O", 0.7513, 0.7086, 0.696], ["Ti", 0.7167, 0.8768, 0.6839], ["N", 0.421, 0.2626, 0.8301], ["O", 0.4137, 0.4106, 0.5857], ["O", 0.2513, 0.6485, 0.5591], ["O", 0.023, 0.3372, 0.7621], ["N", 0.1282, 0.0508, 0.8702], ["N", 0.4594, 0.2035, 0.5391], ["N", 0.9828, 0.8448, 0.8144], ["Ti", 0.1498, 0.1241, 0.926], ["O", 0.1431, 0.8645, 0.6392], ["O", 0.652, 0.8067, 0.622], ["Ti", 0.6947, 0.3993, 0.614], ["O", 0.1538, 0.44, 0.9434], ["O", 0.9572, 0.2346, 0.6392], ["O", 0.973, 0.9975, 0.4983], ["O", 0.3398, 0.7513, 0.4903], ["O", 0.647, 0.3546, 0.5605], ["O", 0.0142, 0.4361, 0.6684], ["Ti", 0.4634, 0.2748, 0.903], ["Ti", 0.6846, 0.9629, 0.5876], ["N", 0.8046, 0.9089, 0.7369], ["N", 0.0572, 0.7979, 0.5437], ["O", 0.5008, 0.2177, 0.9571], ["O", 0.5733, 0.9994, 0.5446], ["O", 0.5898, 0.0898, 0.7901], ["O", 0.993, 0.2909, 0.5532], ["O", 0.4019, 0.9954, 0.4824], ["O", 0.5585, 0.8885, 0.7063], ["N", 0.7587, 0.1236, 0.5743], ["O", 0.4529, 0.8591, 0.7861], ["O", 0.875, 0.3669, 0.9874], ["O", 0.4685, 0.7415, 0.8589], ["O", 0.0738, 0.6021, 0.7975], ["O", 0.2682, 0.827, 0.9013], ["Si", 0.9565, 0.2528, 0.8011], ["O", 0.3448, 0.0452, 0.7257], ["Ti", 0.3909, 0.0378, 0.54], ["N", 0.1387, 0.1598, 0.4683], ["Ti", 0.8476, 0.3974, 0.5286], ["O", 0.6485, 0.2793, 0.6508], ["O", 0.5737, 0.0434, 0.6309], ["Si", 0.3941, 0.3461, 0.5366], ["N", 0.957, 0.0934, 0.7971], ["O", 0.5286, 0.4298, 0.8997], ["O", 0.367, 0.3965, 0.98]]}, "definitions": "The barrier for holes is the channel's valence edge less the insulator's, and that for electrons is the insulator's conduction edge less the channel's. By our own rule, the glass's valence edge passes over one filled level for every 20 anions, which in oxides usually puts it 0.2 to 0.7 eV under the highest, and with nitrogen can put it further. Its conduction edge passes over up to as many empty levels that are spread over fewer than ten atoms.", "notes_on_the_results": {"why_null": "Most of this design's stacks have no gap, so charge can cross their interfaces and pin the line-up. The mean barriers are left null, as are those of each stack with no gap."}, "run_times": ["r²SCAN and HSE06 on the channel's crystal in our DFT code (8 atoms): 26 s on 16 vCPUs (Intel Xeon).", "melt, quench and vibrations of the glass with PET-MAD, 6 runs (113 atoms): 839 to 3,298 s each on 4 vCPUs (AMD EPYC, Intel Xeon).", "r²SCAN relaxation of the glass in our DFT code, 6 runs (113 atoms): 209 to 573 s each on 16 vCPUs (AMD EPYC).", "levels of the glass in our DFT code, once with HSE06 and twice with dielectric-dependent PBE0, 6 runs (113 atoms): 339 to 534 s each on 16 vCPUs (AMD EPYC, Intel Xeon).", "melt and quench of the insulator on the channel with PET-MAD, 10 runs (224 atoms): 439 to 985 s each on 16 vCPUs (AMD EPYC, Intel Xeon).", "r²SCAN relaxation of the stack in our DFT code, 10 runs (224 atoms): 109 to 257 s each on 16 vCPUs (AMD EPYC, Intel Xeon)."]}